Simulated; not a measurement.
{"series": "Hf0.5Zr0.5O2 with 1 X on cation sites, 1 Gd on cation sites and 1 anion vacancy, in a cell of 32 formula units, stress-free", "what_changes": "the element X", "about": "These values are gathered from the members' own records, and the series may have further members that aren't given here. A pair of members is compared in the methods that have both. The methods disagree on it if two put it in opposite orders, each by more than any stated margin, and it's otherwise too close to tell if one is within that margin. Signs are counted likewise. A percentage is null where the mean size is within the margin. Agreement between methods doesn't show that they're right.", "quantities": [{"quantity": "the monoclinic (P2₁/c) phase's energy over the polar phase's, in meV per formula unit"}, {"quantity": "the tetragonal (P4₂/nmc) phase's energy over the polar phase's, in meV per formula unit"}, {"quantity": "the polar phase's gap, in eV", "methods_and_checks": ["DFT, from structures that the learned potential PET-MAD proposed. Each semilocal functional has its own relaxations, and any other method is a single point on those of r²SCAN+rVV10. The gap counts a defect's level. The nearest checks against measurements follow. The HSE06 gap, against a film of Hf0.5Zr0.5O2: 6% too high on 1 value (mark 10%). This met our marks."], "agreement": {"margin": 0.03, "all methods": {"on_each_pair's_order": {"agree": 3, "disagree": 0}}, "r²SCAN against r²SCAN+rVV10": {"on_each_pair's_order": {"agree": 3, "disagree": 0}, "mean_difference": 0.0567, "mean_absolute_difference_as_percent_of_the_mean_size": 1.4}, "PBEsol against r²SCAN+rVV10": {"on_each_pair's_order": {"agree": 3, "disagree": 0}, "mean_difference": -0.44, "mean_absolute_difference_as_percent_of_the_mean_size": 11.2}, "LDA against r²SCAN+rVV10": {"on_each_pair's_order": {"agree": 3, "disagree": 0}, "mean_difference": -0.463, "mean_absolute_difference_as_percent_of_the_mean_size": 11.8}, "HSE06 against r²SCAN+rVV10": {"on_each_pair's_order": {"agree": 3, "disagree": 0}, "mean_difference": 1.1, "mean_absolute_difference_as_percent_of_the_mean_size": 28.1}}}, {"quantity": "the barrier to uniform reversal by the tetragonal structure, in meV per formula unit"}, {"quantity": "the barrier to uniform reversal across the cation planes, in meV per formula unit"}, {"quantity": "the barrier on the lowest free path found, in meV per formula unit"}, {"quantity": "the polarisation that reverses by the tetragonal structure, in μC/cm²", "methods_and_checks": ["DFT, from structures that the learned potential PET-MAD proposed. Each semilocal functional has its own relaxations, and any other method is a single point on those of r²SCAN+rVV10. The nearest checks against measurements follow, for r²SCAN+rVV10. The polarisation by the tetragonal route, against spontaneous ones inferred from Y-doped HfO2 films: 12% off on 3 values (mark 20%). This met our marks. That polarisation, against √3 times the remanent one of (111) HfO2 films with Ce, Y or Zr: 2.1 times as large on 5 values (mark 20%); the changes are 46% off; 2 of 2 go the right way. This missed our marks. A remanent value counts only the part of a film that is polar and switches."], "agreement": {"margin": 0.3, "all methods": {"on_each_pair's_order": {"agree": 2, "disagree": 0, "too_close_to_tell": 1}}, "r²SCAN against r²SCAN+rVV10": {"on_each_pair's_order": {"agree": 3, "disagree": 0}, "mean_difference": -2.07, "mean_absolute_difference_as_percent_of_the_mean_size": 4.3}, "PBEsol against r²SCAN+rVV10": {"on_each_pair's_order": {"agree": 3, "disagree": 0}, "mean_difference": 0.533, "mean_absolute_difference_as_percent_of_the_mean_size": 1.1}, "LDA against r²SCAN+rVV10": {"on_each_pair's_order": {"agree": 2, "disagree": 0, "too_close_to_tell": 1}, "mean_difference": 2.43, "mean_absolute_difference_as_percent_of_the_mean_size": 5.1}}}, {"quantity": "the polarisation that reverses across the cation planes, in μC/cm²", "methods_and_checks": ["DFT, from structures that the learned potential PET-MAD proposed. Each semilocal functional has its own relaxations, and any other method is a single point on those of r²SCAN+rVV10. The nearest checks against measurements follow, for r²SCAN+rVV10. The polarisation by the tetragonal route, against spontaneous ones inferred from Y-doped HfO2 films: 12% off on 3 values (mark 20%). This met our marks. That polarisation, against √3 times the remanent one of (111) HfO2 films with Ce, Y or Zr: 2.1 times as large on 5 values (mark 20%); the changes are 46% off; 2 of 2 go the right way. This missed our marks. A remanent value counts only the part of a film that is polar and switches."], "agreement": {"margin": 0.3, "all methods": {"on_each_pair's_order": {"agree": 3, "disagree": 0}}, "r²SCAN against r²SCAN+rVV10": {"on_each_pair's_order": {"agree": 3, "disagree": 0}, "mean_difference": 1.5, "mean_absolute_difference_as_percent_of_the_mean_size": 2.2}, "PBEsol against r²SCAN+rVV10": {"on_each_pair's_order": {"agree": 3, "disagree": 0}, "mean_difference": 0.0333, "mean_absolute_difference_as_percent_of_the_mean_size": 0.3}, "LDA against r²SCAN+rVV10": {"on_each_pair's_order": {"agree": 3, "disagree": 0}, "mean_difference": -0.167, "mean_absolute_difference_as_percent_of_the_mean_size": 0.4}}}]}